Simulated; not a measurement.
{"step": "H2O2* → 2 OH*", "covered_by": "acac*, 4 in the cell, or 2.3 a nm²", "abbreviations": {"acac": "acetylacetonate, C5H7O2"}, "face": "Mo(110)", "about": "Part of a network of reactions for the thermal atomic layer deposition of Mo on itself. The slab was cut from the crystal at rev-vdW-DF2's lattice (a = 3.149 Å), and is 6.7 Å thick, with its lowest 50% of atoms held. In rev-vdW-DF2's tests of this slab with Cl, CO and an adatom, a finer k-mesh than the energies' moved an energy of adsorption by up to 0.03 eV (1.5%), a wider cell (where the site was the same) by 0.02 eV (0.8%), and more held layers by 0.02 eV (0.9%), where the percentages are of those energies' mean size. ", "method": "Plane-wave PAW DFT in our DFT code. rev-vdW-DF2 made the structures and vibrations, from starts that learned potentials proposed, and r²SCAN+rVV10, optB88-vdW and RPBE are single points on those structures. optB88-vdW is close kin to rev-vdW-DF2, so their agreement shows little. RPBE has no dispersion, so it binds large fragments too weakly, to the slab and to each other. A star marks what is adsorbed. Energies are electronic, with no zero-point energy unless they say so. PET-MAD ran with D3 dispersion. The slab is Mo100, with its lowest 50 atoms held, in a cell of 1.75 nm² by 25 Å, with a dipole correction. Its k-mesh is 2×2 shifted for structures and 3×3 for energies, which are extrapolated from a Gaussian smearing of 0.2 eV. Each energy had a search for lower electronic states. rev-vdW-DF2's also tested for a magnet, and the other methods have spin only where it found one. In a bond or a structure the slab's atoms are marked (s) and the layer's (l), and z is from the slab's highest atom under the layer alone. Atoms count as bonded within 1.22 times the sum of their covalent radii plus 0.1 Å, and hollows of different stacking aren't told apart. Wavenumbers are with the slab held still, so by the reduced mass the stretch of a bond to one of its atoms is too low, by up to about half where that atom is much the lighter. The layer is held still too, so the stretch of a heavy atom's bond to one of its light atoms can be several times too low. The layer's copies are spectators, and whatever the equation names is added to them. Every structure has that same count, which stay whole on the slab but are arranged anew, and its energy is taken against the layer alone, as its own search arranged it, which needn't be the lowest way. What is added can squeeze the spectators into the rest of a small cell, which can cost more than on a wide face at this coverage. Only a metal atom that is added, bare or in a complex, may bond to spectators, and not if one of its ligands is their like. Any other bond to one counts as another species, and so as another step. Whether such a layer would form, or last at a process's temperature, isn't tested here. Each reactant and product is at its lowest found, in a cell of its own with the whole layer.", "the_layer_alone_in_rev-vdW-DF2": {"copies_by_their_bonds": {"C to 1 Mo (×2); C to 2 Mo; O to 2 Mo (×2)": 3, "C to 2 Mo (×3); O to 2 Mo; O to 3 Mo": 1}}, "search": "The learned potential PET-MAD began 18 scans and 40 guesses with the bonds half made, tried tops in 112 further arrangements of the spectators, and refined the lowest. DFT tried 4 of its lowest paths, and a lower one may exist. Moves between sites, of the spectators too, are taken to be faster than the step.", "known_errors": ["Against 15 barriers of small molecules on Ru, Rh, Ir and NiAl, derived from measurements (three are those of functionals that match molecular beams, one of them RPBE), the mean absolute error was 0.41 eV (46% of the mean size) in rev-vdW-DF2, 0.50 (55%) in r²SCAN+rVV10, 0.35 (39%) in optB88-vdW and 0.16 (18%) in RPBE. On average rev-vdW-DF2 put the 7 from the gas 0.56 eV (77%) too low, the 5 splittings on the surface 0.29 eV (31%) too low and the 3 recombinations 0.28 eV (22%) too high. In rev-vdW-DF2, 29 differences between them of over 0.2 eV (0.87 on average) were 58% off, and 86% had the right sign. So rev-vdW-DF2 missed our pass mark (0.2 eV and 25%, with differences under 50% off and 85% right in sign). RPBE met it. Trends between faces are barely tested. No measured case had a halogen, a precursor or a large ligand, or was on Mo or a silicide.", "That check is of clean faces. Among spectators only two values were checked, water's binding among O on Ru and CO's barrier to burning among O on Rh (with 0.44 of a layer, against the measured 0.5), and the mean absolute error was 0.18 eV (20% of the mean size) in rev-vdW-DF2, 0.33 (37%) in r²SCAN+rVV10, 0.18 (21%) in optB88-vdW and 0.27 (30%) in RPBE. These are too few for a pass.", "A lower arrangement may exist. A fragment that is no step's reactant has seldom had such a start.", "Of 161 random states and tops on covered faces, a search twice as long from another seed found one lower by over 0.1 eV for 29 (18%), by 1.12 eV at most, and only a higher one for 25. It found one for 1 of the 2 that had none.", "In 14 random cases with no spin in the narrower cells, VASP's r²SCAN+rVV10 gave the saddles' heights over their two ends within 0.008 eV of this program's on average (1.0% of their mean size), and 0.04 eV at worst."], "outcome": "On the lowest proposed path DFT found no saddle, and its start relaxed straight to the products. The top is no stationary point: DFT relaxed it with its reacting coordinates held where PET-MAD's path was highest, and with springs on any other bond within the adsorbate that was about to part.", "top_above_the_free_molecule_eV": {"covered": {"rev-vdW-DF2": -1.01, "r²SCAN+rVV10": -1.18, "optB88-vdW": -0.96, "RPBE": -0.13, "range": "1.05 eV, 128% of their mean size (0.22 eV without RPBE)", "signs": "agree"}}, "top_above_the_products_eV": {"covered": {"rev-vdW-DF2": 4.89, "r²SCAN+rVV10": 5.18, "optB88-vdW": 5.0, "RPBE": 4.62, "range": "0.56 eV, 11% of their mean size (0.29 eV without RPBE)"}}, "rates": {"about": "By transition-state theory, at kT/h over the highest in free energy of the top and the two sides, with no tunnelling, diffusion or count of equivalent paths. Where two fragments meet, a constant is per site, and is to be multiplied by both coverages. The adsorbate's atoms vibrate harmonically on a rigid slab, with imaginary modes and those under 50 cm⁻¹ raised to that, which understates the entropy of what is loosely bound. They leave out the layer's own vibrations and the entropy of its arrangements. The reactants apart have no energy here, so no rise to them is counted.", "°C": [200, 300, 400], "backward": {"rev-vdW-DF2_zero_point_change_to_the_top_eV": -0.02, "rev-vdW-DF2_prefactor_over_the_top_at_300_°C_per_s": "1.5e+14", "log10_rate_constant_per_s": {"rev-vdW-DF2": [-37.7, -28.6, -22.2], "r²SCAN+rVV10": [-40.8, -31.1, -24.4], "optB88-vdW": [-38.8, -29.6, -23.0], "RPBE": [-34.9, -26.3, -20.2], "range": [5.9, 4.8, 4.2], "range_without_RPBE": [3.1, 2.5, 2.2]}}}, "in_rev-vdW-DF2": {"apart": {"OH*": "O to 3 Mo"}, "along_the_path": {"top": {"eV_against_the_top_on_the_structures_mesh": 0.0, "parting_O1–O3_Å": 1.62, "bonded": "O to 1 Mo"}, "after": {"eV_against_the_top_on_the_structures_mesh": -4.41, "parting_O1–O3_Å": 2.83, "bonded": "O to 3 Mo; O to 2 Mo"}}, "at_the_top": {"bonds_to_the_slab_Å": {"O1–Mo(s)": [2.13]}, "own_bonds_Å": {"O1–H2": 1.0, "O1–O3": 1.62, "O3–H4": 0.99}, "bader_charge_e": -0.3, "bader_charges_e": {"O1": -0.77, "H2": 0.61, "O3": -0.65, "H4": 0.51}, "work_function_eV": {"the_layer_alone": 3.74, "with_it": 3.82}, "wavenumbers_cm-1": "394i 19i 58 141 215 262 379 798 1125 1155 3201 3419", "to_the_nearest_spectators_Å": ["H2–O(l) 1.76", "O1–H(l) 2.31", "H4–O(l) 2.77"], "structure_Å": "O1 0.00 0.00 2.06; H2 -0.37 -0.91 2.25; O3 -0.92 0.85 3.09; H4 -1.53 1.23 2.42; Mo(s) -0.09 0.38 -0.04; O(l) -0.61 -2.53 1.60; H(l) 1.53 1.40 3.10; O(l) -4.08 1.24 1.33"}}, "notes": ["H2O2* has no energy on this layer, as no state was found in which both stay whole, with no bond between them that would count as another species.", "On the clean face's lowest proposed path DFT found no saddle, as it only falls towards the products, so there is no top to compare.", "Some of the clean face's values are from a cell of another width."], "run_times": ["a search for a fragment's layers with the learned potential PET-MAD (212 atoms): 4,289 s on 16 vCPUs (AMD EPYC).", "anneals by molecular dynamics, and relaxations with a learned potential, and not DFT (156 atoms): 136 s on one shared H100.", "relaxations with a learned potential, and not DFT (156 atoms): 3 s on one shared H100.", "rev-vdW-DF2 relaxation of a slab in our DFT code, 4 runs (156 atoms): 498 to 811 s each on 16 vCPUs (AMD EPYC).", "a run of our DFT code that needed more memory, 3 runs (156 to 160 atoms): 304 to 526 s each on 16 vCPUs (AMD EPYC).", "rev-vdW-DF2 single point on a slab in our DFT code, with a search for lower electronic states, 3 runs (156 to 160 atoms): 277 to 485 s each on 32 vCPUs (AMD EPYC).", "a search for a fragment's poses with the learned potential PET-MAD (104 atoms): 360 s on 16 vCPUs (AMD EPYC).", "a search for a step's saddles with the learned potential PET-MAD, 2 runs (104 to 160 atoms): 1,289 to 6,558 s each on 16 vCPUs (AMD EPYC, Intel Xeon).", "a search for a fragment's poses among spectators with the learned potential PET-MAD (160 atoms): 1,083 s on 16 vCPUs (AMD EPYC).", "rev-vdW-DF2 search for a saddle and its ends in our DFT code, with the learned potential PET-MAD choosing the steps (160 atoms): 6,162 s on 16 vCPUs (Intel Xeon).", "r²SCAN+rVV10 single point on a slab in our DFT code, with a search for lower electronic states, 2 runs (156 to 160 atoms): 380 to 420 s each on 16 vCPUs (AMD EPYC).", "optB88-vdW single point on a slab in our DFT code, with a search for lower electronic states, 2 runs (156 to 160 atoms): 179 to 184 s each on 16 vCPUs (AMD EPYC, Intel Xeon).", "RPBE single point on a slab in our DFT code, with a search for lower electronic states, 2 runs (156 to 160 atoms): 149 to 354 s each on 16 vCPUs (AMD EPYC, Intel Xeon).", "rev-vdW-DF2 single point on a slab in our DFT code, with a search for lower electronic states (156 atoms): 78 s on 16 vCPUs (AMD EPYC).", "rev-vdW-DF2 force constants of an adsorbate by finite differences in our DFT code (160 atoms): 914 s on 16 vCPUs (AMD EPYC)."]}